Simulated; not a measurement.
{"formula": "LaP7", "space_group": "P2_1/c", "property": "spin–orbit splittings at the band edges", "method": {"name": "r²SCAN with spin–orbit coupling", "program": "dft", "known_error": "In our tests on 11 semiconductors with no atom heavier than tellurium, r²SCAN's split-off energies were typically 5% under the measured ones (in Carrier and Wei, arXiv:cond-mat/0403409), while its gaps are usually too narrow, and its spin splittings have had only one test against measurement (Sakano et al., arXiv:1205.3005)."}, "notes": ["The bands, and so the gap, were made self-consistent with spin–orbit coupling, with no atom moved.", "The crystal has an inversion, which with time reversal keeps every level twofold, so no band's spins are split.", "Coordinates of k are in the reciprocal axes of the conventional cell."], "structure": {"cell": {"a": 7.047, "b": 11.763, "c": 10.342, "beta": 129.55}, "sites": [["La", "4e", 0.1136, 0.1511, 0.2159], ["P", "4e", 0.1629, 0.0113, 0.5089], ["P", "4e", 0.2682, 0.6002, 0.6802], ["P", "4e", 0.2874, 0.7195, 0.2493], ["P", "4e", 0.2966, 0.6613, 0.0493], ["P", "4e", 0.3146, 0.0353, 0.9094], ["P", "4e", 0.3163, 0.189, 0.0286], ["P", "4e", 0.3621, 0.1136, 0.7375]], "relaxed_in": "r²SCAN", "starting_structure": "a calculated one from the Materials Project"}, "values": {"r²SCAN_gap_without_the_coupling_eV": 1.05, "r²SCAN_gap_with_the_coupling_eV": 1.05, "valence_top_at": "near k = (0.23, 0.37, 0.19)", "conduction_bottom_at": "near k = (0.46, 0, −0.88)", "valence_spin_splitting_meV": 0, "valence_spin_splitting_coefficient_α_eV_Å": 0, "conduction_spin_splitting_meV": 0, "conduction_spin_splitting_coefficient_α_eV_Å": 0}, "ground_state": {"method": "r²SCAN", "program": "dft", "energy_above_hull_meV_per_atom": 0, "magnetic_order": "none"}, "notes_on_the_results": {"notes": ["Without the coupling, neither edge is a threefold level that lies clear of the other bands, so no split-off energy is given.", "The remaining notes are on the crystal's structure and ground state.", "At its size, the gap in r²SCAN is typically 20 to 40% too narrow, by our tests, and can be under half the real one."]}, "run_times": {"this_property": ["r²SCAN+SOC single point with band energies (32 atoms, 18 k-points, with a search for the band edges over many further k-points): 35 s on 16 vCPUs (AMD EPYC)."]}}